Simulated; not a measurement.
{"series": "Interstitial B at the dislocations of 3C-SiC", "what_changes": "the dislocation", "about": "These values are gathered from the members' own records, and the series may have further members that aren't given here. A pair of members is compared in the methods that have both. The methods disagree on it if two put it in opposite orders, each by more than any stated margin, and it's otherwise too close to tell if one is within that margin. Signs are counted likewise. A percentage is null where the mean size is within the margin. Agreement between methods doesn't show that they're right.", "quantities": [{"quantity": "the binding energy at the best place found, with the Fermi level at mid-gap unless a note says otherwise, in eV (positive for attraction)", "methods_and_checks": ["Plane-wave PAW DFT, on periodic arrays of dislocations 1 to 4 nm apart. r²SCAN relaxed the structures, and the other methods are single points. This kind of calculation missed its small check against measurements. In Si, r²SCAN binds neutral O 44% and neutral B 90% more strongly than measured, and neutral Au 53% more weakly, though measurements average over sites. A weaker check of sites, mostly against images of nitride alloys, passed with 9 of 10: in eight cases in GaN, AlN and diamond (four from one experiment) r²SCAN puts the solute on the observed side of the core, as its size alone would, and in GaN it picks the dislocation that gathers more Al, but not the one that gathers more Mg. Binding energies in other hosts, and the charge levels, are unchecked."], "members": [{"member": "90° Shockley partial (C core; double period)", "note": "Its charge is +1 at the core and +3 in the perfect crystal.", "r²SCAN": 4.67, "HSE06": 4.2, "dielectric-dependent r²SCAN hybrid": 4.64}, {"member": "90° Shockley partial (Si core; double period)", "note": "Its charge is +1 at the core and +3 in the perfect crystal.", "r²SCAN": 2.98, "HSE06": 2.5, "dielectric-dependent r²SCAN hybrid": 2.83}, {"member": "30° Shockley partial (C core)", "note": "Its charge is +1 at the core and +3 in the perfect crystal.", "r²SCAN": 5.18, "HSE06": 4.73, "dielectric-dependent r²SCAN hybrid": 5.15}, {"member": "30° Shockley partial (Si core)", "note": "Its charge is +1 at the core and +3 in the perfect crystal.", "r²SCAN": 2.22, "HSE06": 1.85, "dielectric-dependent r²SCAN hybrid": 2.16}, {"member": "Lomer edge dislocation (C core)", "note": "Its charge is +1 at the core and +3 in the perfect crystal. Its record lists doubts.", "r²SCAN": 3.46, "HSE06": 3.01, "dielectric-dependent r²SCAN hybrid": 3.42}, {"member": "Lomer edge dislocation (Si core)", "note": "Its charge is +1 at the core and +3 in the perfect crystal. Its record lists doubts.", "r²SCAN": 4.16, "HSE06": 3.72, "dielectric-dependent r²SCAN hybrid": 4.13}, {"member": "perfect screw dislocation (glide set)", "note": "Its charge is +1 at the core and +3 in the perfect crystal. Its record lists doubts.", "r²SCAN": 4.99, "HSE06": 4.53, "dielectric-dependent r²SCAN hybrid": 4.97}], "agreement": {"margin": 0.03, "all methods": {"on_each_member's_sign": {"agree": 7, "disagree": 0}, "on_each_pair's_order": {"agree": 21, "disagree": 0}}, "HSE06 against r²SCAN": {"on_each_member's_sign": {"agree": 7, "disagree": 0}, "on_each_pair's_order": {"agree": 21, "disagree": 0}, "mean_difference": -0.446, "mean_absolute_difference_as_percent_of_the_mean_size": 11.3, "mean_absolute_difference_in_changes_between_members_as_percent_of_their_mean_size": 2.8}, "dielectric-dependent r²SCAN hybrid against r²SCAN": {"on_each_member's_sign": {"agree": 7, "disagree": 0}, "on_each_pair's_order": {"agree": 21, "disagree": 0}, "mean_difference": -0.0514, "mean_absolute_difference_as_percent_of_the_mean_size": 1.3, "mean_absolute_difference_in_changes_between_members_as_percent_of_their_mean_size": 3.3}}}]}